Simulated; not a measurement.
{"formula": "MgMnO2", "space_group": "Pmmn", "property": "relaxed structure and formation energy", "method": {"name": "r²SCAN+U (U = 1.7 eV on Mn)", "program": "dft", "known_error": "On oxides and halides with a U in our tests, it missed measured formation enthalpies by 0.03 eV per atom and volumes by 1% on average. Its competing phases and elements may have used any of our builds. Put on one zero, their energies agreed within 0.13 meV per atom in nine of ten, but about one magnetic run in fifty ended in another state."}, "notes": ["A learned potential took the relaxation's first steps, and DFT finished it. No distortion of lower symmetry was looked for, except any that an order of spins or orbitals brings, so the crystal may be unstable against one.", "The hull is built from a list of measured and predicted phases of these elements, in the same method. Most of those were relaxed by a learned potential and then loosely by DFT, which in a few left the potential's cell as it was.", "The energies of the metals with a U, and of O₂, F₂ and Cl₂, each have a shift that is fitted to measured formation enthalpies.", "A label such as O1 counts that element's sites, in the structure's order.", "The formation energy is relative to hcp Mg, Mn's fitted energy and O₂'s fitted energy.", "Its gap is called direct or indirect in the zone of the magnetic cell, which is twice as large as the crystal's primitive cell and folds its bands.", "In our tests on oxides of divalent Mn or Ni, the gap in r²SCAN with a U was mostly too narrow, by up to 1.8 eV.", "r²SCAN+U can choose the wrong magnetic order, or give one to a crystal that really has none."], "caution": "Some of these results are doubtful; see the notes after them.", "values": {"formation_energy_eV_per_atom": -2.49, "energy_above_hull_meV_per_atom": 19, "band_gap_eV": 2.79, "gap_is_direct": false, "least_direct_gap_eV": 3.12, "density_g_per_cm3": 4.55, "volume_Å3_per_atom": 10.16, "magnetic_order": "antiferromagnetic", "kind_of_order_is_decided_in_this_method": true, "net_moment_μB_per_formula_unit": 0.0, "dimensions_of_bonding": 3, "is_polar": false, "nearest_neighbours_Å": {"Mg–O": 2.1, "Mn–O": 2.17}, "neighbours": {"Mg": "6 O (2 at 2.10, 2 at 2.12 and 2 at 2.17 Å) [MgO₆ octahedron]", "Mn": "6 O (2 at 2.17, 2 at 2.21 and 2 at 2.25 Å) [MnO₆ octahedron, angles 85 to 94°]", "O1": "4 Mg (2 at 2.10 and 2 at 2.17 Å) and 2 Mn at 2.21 Å", "O2": "2 Mg at 2.12 Å and 4 Mn (2 at 2.17 and 2 at 2.25 Å)"}, "shortest_distances_of_other_pairs_Å": {"Mg–Mg": 3.04, "Mg–Mn": 3.04, "Mn–Mn": 3.04}, "lowest_mixture_of_other_formulas": [{"formula": "MgO", "space_group": "Fm-3m", "share_of_atoms": 0.5, "formation_energy_eV_per_atom": -3.047, "structure_is_from": "the Materials Project"}, {"formula": "MnO", "space_group": "Fm-3m", "share_of_atoms": 0.5, "formation_energy_eV_per_atom": -1.97, "structure_is_from": "the Materials Project"}], "energy_above_that_mixture_meV_per_atom": 19}, "structure": {"origin_choice": 2, "cell": {"a": 3.042, "b": 4.331, "c": 6.168}, "sites": [["Mg", "2a", 0.25, 0.25, 0.1205], ["Mn", "2a", 0.25, 0.25, 0.6278], ["O", "2b", 0.25, 0.75, 0.1133], ["O", "2b", 0.25, 0.75, 0.6402]], "relaxed_in": "r²SCAN+U (U = 1.7 eV on Mn)", "before_relaxation": {"source": "a calculated one from the Open Quantum Materials Database", "space_group": "Pmmn", "origin_choice": 2, "cell": {"a": 3.057, "b": 4.339, "c": 6.15}, "sites": [["Mg", "2a", 0.25, 0.25, 0.1212], ["Mn", "2a", 0.25, 0.25, 0.6296], ["O", "2b", 0.25, 0.75, 0.1121], ["O", "2b", 0.25, 0.75, 0.639]]}}, "notes_on_the_results": {"notes": ["Through its 6 O, Mg shares edges with 6 Mg and 6 Mn, and corners with 2 Mg (Mg–O–Mg 178°) and 4 Mn. Through its 6 O, Mn shares edges with 6 Mg and 6 Mn, and corners with 4 Mg and 2 Mn (Mn–O–Mn 176°).", "Another structure of this formula, one from the Materials Project in space group R-3m, is level with the crystal, and has nearly the same volume.", "In its magnetic order, a distortion strains the crystal by up to 0.2%, which is averaged out in the structure that is given.", "Occupations of the d shells' natural orbitals, out of 1 for each spin, with U = 1.7 eV on Mn: Mn, majority 1.00 × 3, 0.99 × 2 and minority 0.11, 0.09, 0.04 × 3."]}, "run_times": {"relaxation_and_ground_state": ["The learned potential PET-OMat, first guess at the structure, which DFT may not use (8 atoms): 20 s on 4 vCPUs (AMD EPYC).", "r²SCAN+U single point, 15 runs (spin-polarised): from 7 s (8 atoms, 96 k-points, light settings) to 17 s (8 atoms, 490 k-points) on 4 vCPUs (Intel Xeon), summing to 2.7 min.", "r²SCAN+U single point (16 atoms, 245 k-points, spin-polarised): 9 s on 16 vCPUs (Intel Xeon).", "r²SCAN+U relaxation (8 atoms, 108 k-points, spin-polarised, 5 steps): 18 s on 4 vCPUs (Intel Xeon).", "r²SCAN+U relaxation (16 atoms, 63 k-points, spin-polarised, 6 steps): 12 s on 16 vCPUs (Intel Xeon).", "r²SCAN+U single point with band energies, 2 runs (16 atoms, 245 k-points, spin-polarised): 13 s (bands at 21 k-points) and 17 s (bands at 105 k-points) on 16 vCPUs (Intel Xeon).", "Together these used 27 vCPU-minutes."]}}